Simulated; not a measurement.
{"material": "amorphous SiO₂/largely crystalline HfO₂ with an oxide layer of 50% In and 50% Nd", "family": "dipole layers between amorphous silica and largely crystalline hafnia", "design": {"dopant": "Nd", "codopant": "In", "share": 50}, "added_cations_1e14_per_cm2": {"In": 3.63, "Nd": 3.63}, "method": "Learned potentials made this structure. NEP89 quenched the two films, and PET-MAD relaxed them, and then, with every mass set to 25 u, melted the middle of the stack at 5000 K, held it at 3200 K for 4.5 ps, cooled it to 1400 K in 9 ps and then to 100 K, and relaxed it. r²SCAN in our DFT code at 500 eV (PAW, Γ point, dipole correction) then relaxed it for up to 12 steps, towards 0.12 eV/Å. Atoms tagged 0 stayed where the potentials put them, and those tagged 2 moved as one body. The undoped stacks' and crystalline oxides' values were calculated beforehand in our DFT code, with the same PAW files. A threshold shift is the vacuum step of a blank, which is the same stack with a layer of HfO₂, less this stack's. The learned potential is poor for open 4f shells, so it melted La in place of Nd, and only the DFT relaxation tells the two apart. There Nd is trivalent, with its 4f electrons held in the core, so their levels are left out of the gap.", "check_against_measurements": "This method missed its check: for six elements, differences between mean shifts were 0.32 V off, where 0.25 was allowed and predicting no change gives 0.44. That supports a large change's direction, and not its size. The other quantities are unchecked. No measured shift was compared for In. No measured shift was compared for Nd.", "limits": "There is no silicon channel, gate metal or fixed charge, and the layer was put at the interface by hand. The potentials have no explicit long-range electrostatics. PET-MAD's energies favour large dipoles more than r²SCAN's do, so it probably exaggerates differences between layers. The slab's free faces can set its gap. The melt's height is fixed by an assumed volume for each oxide, which the added thickness mostly repeats.", "note": "This is one small glass. Its step scatters from glass to glass by 0.6 to 1.2 V, depending on the layer, so only the mean of many is a prediction. A state's shares are as our DFT code divides it among the atoms, and another division would give other shares.", "caution": "Some of these results are doubtful; see the notes after them.", "zero_of_the_shifts": "The blank only adds HfO₂ to HfO₂, which should shift nothing, yet its vacuum step lies 0.26 ± 0.05 V from that of the stack with no layer, for an unknown cause. So the zero of these shifts is unsure by about that much, and those from the blank were mostly more negative than the measured ones.", "threshold_shift_of_all_cells_V": {"mean": -0.443, "standard_error": 0.072, "cells": 127, "mean_from_the_stack_with_no_layer": -0.181}, "r2SCAN": {"vacuum_step_hafnia_less_silica_eV": -2.231, "slab_gap_eV": 3.792, "highest_filled_state_shares": {"O": 0.95, "Si": 0.03, "Hf": 0.0, "Nd": 0.0, "In": 0.01}, "lowest_empty_state_shares": {"O": 0.51, "Si": 0.01, "Hf": 0.36, "Nd": 0.02, "In": 0.1}, "threshold_shift_V": 0.373, "largest_force_left_eV_per_angstrom": 0.286, "dopants": {"In": {"effective_coordination_number": 5.47, "oxygen_bond_angstrom": 2.164, "share_of_its_oxygens_on_Si": 0.6, "share_of_its_oxygens_on_Hf": 0.4}, "Nd": {"effective_coordination_number": 6.15, "oxygen_bond_angstrom": 2.398, "share_of_its_oxygens_on_Si": 0.33, "share_of_its_oxygens_on_Hf": 0.62}}, "Si_O_Si_bridges": 41, "oxygens_on_one_Si": 14, "O_O_bonds": 0}, "structure_from_the_learned_potentials": {"cell_angstrom": [10.5, 10.5, 29.0], "elements": "O O Si O Si O O O O O Si Si O O O O O O O Si O O Si O O O O O Si O O O O Si O Si O Si O O Si O O O Si O O O Si O Si Si Si Si Si O O O O O O O O O Si Si Si Si O Si O Si Hf O O O Hf Hf O O O O O O Hf Hf O O O O O O O O O O O O O O O Hf Hf O O Hf Hf O O Hf Hf O O O Hf O O Hf Hf Hf O Hf O O O O O Hf O O Hf Hf O Hf O O O O Hf Hf O O Hf Hf O Nd O Nd O In O O In In Nd O O O O Nd In O O O", "tags": "00010011011110000011101100110101000001010110010010111111110011111000000011221221212122212111122122222211211112222122112211212112221121111212111211111111111111111111", "positions_angstrom": [[3.497, 2.172, 6.168], [4.709, 10.22, 8.495], [0.591, 2.062, 8.53], [7.377, 2.522, 9.182], [2.102, 1.363, 6.178], [1.678, 7.81, 5.07], [0.699, 2.33, 10.127], [2.19, 4.374, 11.064], [9.574, 1.588, 8.186], [8.724, 0.632, 10.46], [6.766, 3.948, 9.64], [8.264, 5.946, 11.392], [5.516, 3.823, 10.606], [1.025, 2.388, 5.512], [9.637, 4.157, 6.261], [4.038, 8.484, 5.722], [7.383, 0.137, 8.137], [5.687, 0.768, 6.328], [5.22, 8.394, 10.276], [3.227, 5.374, 11.817], [9.48, 6.664, 10.553], [10.448, 8.305, 8.803], [4.324, 1.03, 9.385], [7.943, 4.637, 10.527], [1.365, 6.654, 7.45], [8.922, 6.267, 7.881], [8.284, 0.697, 15.789], [2.42, 7.98, 9.701], [2.509, 8.99, 5.828], [9.079, 0.199, 13.191], [2.26, 10.498, 5.303], [2.808, 0.657, 9.921], [4.19, 7.248, 8.098], [8.236, 1.189, 9.005], [9.948, 6.637, 5.535], [6.011, 10.142, 7.469], [7.526, 5.428, 5.841], [3.986, 7.483, 9.7], [5.747, 3.474, 6.242], [7.072, 9.685, 11.683], [4.978, 2.168, 6.782], [8.702, 5.539, 12.876], [0.082, 3.649, 12.447], [4.911, 2.234, 8.425], [9.001, 5.64, 6.389], [7.8, 8.232, 9.438], [5.216, 6.1, 6.202], [1.629, 1.094, 7.726], [1.213, 3.128, 11.45], [0.963, 3.523, 7.89], [6.781, 8.375, 10.737], [9.154, 7.359, 9.098], [5.621, 3.04, 15.354], [3.159, 0.803, 11.52], [9.496, 0.679, 14.715], [3.989, 6.193, 10.657], [4.236, 4.597, 12.864], [2.26, 2.03, 12.179], [6.573, 4.87, 8.295], [2.074, 9.091, 7.38], [10.036, 2.244, 14.705], [6.764, 3.652, 14.364], [7.448, 1.948, 12.376], [3.187, 10.214, 12.637], [8.051, 0.489, 11.94], [6.244, 4.941, 6.688], [4.938, 7.596, 6.73], [1.471, 7.997, 8.376], [6.199, 8.6, 7.002], [1.042, 6.544, 5.851], [1.518, 5.007, 5.568], [0.704, 3.779, 6.287], [0.359, 3.606, 16.216], [3.034, 1.375, 18.911], [6.365, 6.42, 22.115], [9.865, 3.897, 21.925], [6.551, 4.046, 19.79], [8.115, 5.305, 22.407], [8.11, 9.184, 23.861], [2.453, 6.298, 12.946], [6.365, 3.896, 21.923], [8.294, 5.051, 20.302], [2.864, 6.419, 22.116], [4.692, 7.065, 15.722], [4.614, 5.306, 22.407], [1.113, 0.057, 22.393], [8.118, 6.745, 23.927], [1.67, 2.018, 16.6], [9.864, 1.176, 22.107], [2.392, 7.062, 17.126], [8.071, 10.286, 20.336], [10.395, 7.672, 18.471], [1.667, 4.797, 15.285], [4.612, 9.185, 23.865], [4.614, 6.744, 23.93], [10.309, 4.907, 17.958], [6.362, 9.148, 21.911], [4.613, 3.931, 23.876], [9.865, 6.422, 22.105], [4.612, 1.489, 23.922], [9.865, 9.151, 21.909], [6.365, 7.894, 23.498], [6.372, 9.206, 19.73], [2.036, 9.701, 17.824], [2.864, 9.146, 21.911], [9.616, 9.098, 19.742], [9.859, 3.761, 19.696], [9.91, 2.433, 17.766], [4.745, 1.27, 11.017], [1.113, 5.305, 22.406], [9.865, 7.893, 23.492], [1.115, 3.931, 23.878], [1.114, 1.488, 23.924], [6.562, 0.148, 18.309], [2.864, 7.894, 23.498], [2.863, 1.172, 22.106], [2.472, 7.437, 19.796], [4.872, 1.155, 17.947], [9.864, 2.638, 23.505], [6.364, 2.638, 23.503], [7.967, 2.647, 19.303], [1.066, 1.116, 18.299], [8.113, 3.931, 23.879], [1.034, 2.545, 19.81], [2.862, 3.895, 21.922], [4.703, 8.471, 18.494], [4.64, 4.994, 20.278], [4.612, 0.056, 22.391], [1.109, 6.744, 23.927], [6.364, 1.172, 22.109], [3.705, 8.611, 16.512], [3.065, 3.331, 19.853], [8.114, 1.489, 23.926], [2.891, 9.302, 19.723], [6.171, 2.235, 16.715], [0.897, 5.122, 20.336], [1.027, 10.164, 20.189], [1.113, 9.184, 23.864], [1.368, 6.241, 18.7], [8.114, 0.059, 22.392], [4.638, 10.303, 20.279], [7.863, 8.013, 19.134], [8.185, 1.278, 17.68], [2.864, 2.638, 23.501], [9.839, 7.431, 15.657], [2.576, 0.749, 14.632], [4.727, 2.124, 14.309], [0.234, 6.178, 13.901], [4.997, 2.793, 19.186], [8.712, 3.508, 13.56], [0.254, 10.343, 15.229], [7.044, 7.01, 11.57], [5.54, 2.935, 12.452], [0.677, 8.704, 16.47], [8.559, 6.364, 17.257], [6.683, 5.162, 18.14], [4.672, 4.233, 15.964], [9.398, 4.694, 15.365], [2.64, 4.547, 18.386], [4.552, 5.827, 17.864], [3.592, 5.538, 14.68], [2.38, 8.915, 15.135], [4.225, 0.102, 16.39], [9.704, 10.424, 18.192]]}, "structure_after_r2SCAN": {"cell_angstrom": [10.5, 10.5, 29.0], "elements": "O O Si O Si O O O O O Si Si O O O O O O O Si O O Si O O O O O Si O O O O Si O Si O Si O O Si O O O Si O O O Si O Si Si Si Si Si O O O O O O O O O Si Si Si Si O Si O Si Hf O O O Hf Hf O O O O O O Hf Hf O O O O O O O O O O O O O O O Hf Hf O O Hf Hf O O Hf Hf O O O Hf O O Hf Hf Hf O Hf O O O O O Hf O O Hf Hf O Hf O O O O Hf Hf O O Hf Hf O Nd O Nd O In O O In In Nd O O O O Nd In O O O", "tags": "00010011011110000011101100110101000001010110010010111111110011111000000011221221212122212111122122222211211112222122112211212112221121111212111211111111111111111111", "positions_angstrom": [[3.497, 2.172, 6.168], [4.709, 10.22, 8.495], [0.591, 2.062, 8.53], [7.366, 2.495, 9.188], [2.102, 1.363, 6.178], [1.678, 7.81, 5.07], [0.677, 2.225, 10.13], [2.28, 4.115, 11.034], [9.574, 1.588, 8.186], [8.737, 0.509, 10.401], [6.781, 3.935, 9.61], [8.314, 5.843, 11.401], [5.515, 3.78, 10.539], [1.025, 2.388, 5.512], [9.637, 4.157, 6.261], [4.038, 8.484, 5.722], [7.383, 0.137, 8.137], [5.687, 0.768, 6.328], [5.206, 8.259, 10.278], [3.294, 5.166, 11.758], [9.507, 6.59, 10.547], [10.448, 8.305, 8.803], [4.316, 1.029, 9.341], [7.976, 4.56, 10.504], [1.365, 6.654, 7.45], [8.922, 6.267, 7.881], [8.733, -0.016, 15.82], [2.411, 7.939, 9.704], [2.509, 8.99, 5.828], [9.089, -0.241, 13.059], [2.26, 10.498, 5.303], [2.79, 0.666, 9.815], [4.19, 7.248, 8.098], [8.236, 1.189, 9.005], [9.948, 6.637, 5.535], [6.011, 10.142, 7.469], [7.526, 5.428, 5.841], [3.955, 7.394, 9.697], [5.747, 3.474, 6.242], [7.004, 9.564, 11.618], [4.978, 2.168, 6.782], [8.766, 5.327, 12.846], [0.148, 3.466, 12.452], [4.911, 2.234, 8.425], [9.001, 5.64, 6.389], [7.797, 8.154, 9.436], [5.216, 6.1, 6.202], [1.629, 1.094, 7.726], [1.276, 2.919, 11.458], [0.963, 3.523, 7.89], [6.763, 8.231, 10.714], [9.175, 7.326, 9.108], [5.673, 2.684, 15.089], [3.145, 0.633, 11.399], [9.721, 0.129, 14.526], [3.939, 6.056, 10.584], [4.315, 4.386, 12.776], [2.24, 1.76, 12.188], [6.573, 4.87, 8.295], [2.074, 9.091, 7.38], [10.114, 1.718, 14.481], [6.761, 3.438, 14.137], [7.54, 1.713, 12.35], [3.205, 9.864, 12.294], [8.086, 0.255, 11.866], [6.244, 4.941, 6.688], [4.938, 7.596, 6.73], [1.471, 7.997, 8.376], [6.199, 8.6, 7.002], [1.042, 6.544, 5.851], [1.518, 5.007, 5.568], [0.704, 3.779, 6.287], [0.628, 2.871, 15.899], [3.61, 0.709, 18.414], [6.923, 5.582, 21.742], [10.423, 3.058, 21.552], [7.073, 3.274, 19.409], [8.672, 4.466, 22.034], [8.668, 8.345, 23.488], [2.492, 6.033, 12.896], [6.922, 3.057, 21.55], [8.85, 4.261, 19.923], [3.422, 5.581, 21.744], [5.206, 6.497, 15.44], [5.172, 4.467, 22.034], [1.671, -0.781, 22.02], [8.675, 5.906, 23.554], [2.022, 1.311, 16.228], [10.421, 0.338, 21.734], [2.886, 6.225, 16.652], [8.684, 9.585, 19.832], [10.925, 6.757, 18.302], [1.803, 4.138, 14.998], [5.17, 8.346, 23.492], [5.172, 5.906, 23.557], [10.815, 4.081, 17.651], [6.919, 8.309, 21.538], [5.17, 3.092, 23.503], [10.422, 5.584, 21.732], [5.17, 0.65, 23.549], [10.422, 8.312, 21.536], [6.923, 7.056, 23.124], [6.866, 8.464, 19.32], [2.598, 8.906, 17.524], [3.422, 8.307, 21.538], [10.215, 8.211, 19.425], [10.428, 2.943, 19.388], [10.444, 1.589, 17.624], [4.733, 1.175, 10.968], [1.671, 4.466, 22.033], [10.422, 7.054, 23.119], [1.673, 3.093, 23.505], [1.671, 0.65, 23.551], [6.996, -0.603, 17.915], [3.422, 7.055, 23.125], [3.421, 0.333, 21.732], [3.165, 6.513, 19.317], [5.417, 0.531, 17.465], [10.422, 1.8, 23.132], [6.921, 1.799, 23.13], [8.498, 1.84, 19.067], [1.671, 0.382, 17.986], [8.67, 3.092, 23.506], [1.643, 1.746, 19.531], [3.42, 3.057, 21.549], [5.254, 7.691, 18.137], [5.204, 4.212, 19.913], [5.17, -0.783, 22.018], [1.667, 5.905, 23.554], [6.921, 0.334, 21.736], [4.166, 7.968, 16.162], [3.674, 2.548, 19.498], [8.671, 0.65, 23.552], [3.45, 8.406, 19.38], [6.314, 1.793, 16.3], [1.449, 4.33, 19.972], [1.603, 9.32, 19.868], [1.67, 8.345, 23.491], [1.92, 5.374, 18.265], [8.671, -0.78, 22.019], [5.14, 9.461, 19.946], [8.377, 7.254, 18.816], [8.86, 0.27, 17.771], [3.422, 1.799, 23.128], [10.172, 6.863, 15.543], [2.984, 0.103, 14.405], [4.798, 1.756, 14.047], [0.376, 5.612, 13.749], [5.614, 1.888, 19.029], [8.741, 3.189, 13.484], [0.589, 9.799, 14.763], [7.077, 6.889, 11.573], [5.616, 2.753, 12.288], [1.032, 8.214, 16.095], [9.069, 5.574, 17.11], [7.14, 4.414, 17.785], [4.732, 3.785, 15.804], [9.575, 4.102, 15.272], [3.246, 3.772, 18.066], [5.057, 5.246, 17.625], [3.66, 5.182, 14.641], [2.758, 8.296, 14.858], [4.712, -0.591, 15.969], [10.448, 9.47, 17.815]]}, "notes_on_the_results": {"known_limit": "Where our DFT code holds a lanthanide's 4f shell in the core, it uses pslibrary's PAW files with an added f projector. That projector was set by agreement with VASP, so a repeat in VASP isn't wholly independent. "}, "run_times": ["melt and quench of 2 cells with the learned potential PET-MAD, 64 runs (164 atoms): 2,757 to 4,960 s each on 4 vCPUs (AMD EPYC, Intel Xeon).", "r²SCAN relaxation in our DFT code, 127 runs (164 atoms): 118 to 1,465 s each on 16 vCPUs (AMD EPYC, Intel Xeon).", "HSE06 single point in our DFT code, 4 runs (164 atoms): 840 to 1,235 s each on 16 vCPUs (Intel Xeon)."]}